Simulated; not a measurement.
{"formula": "In2CrF6", "space_group": "P-1", "property": "band gap and magnetic moments under pressure", "method": {"name": "r²SCAN+U (U = 1 eV on Cr), from cells of slightly less and more volume with the shape and atoms relaxed, at 0 K", "program": "dft", "known_error": "In our tests of r²SCAN on nine mostly stiff crystals without moments, the gap's dE/d ln V was on average 1.0 eV from the measured one and its dE/dP 7 meV per GPa, though a soft crystal's error per GPa can be many times that, and those tests say nothing of a magnet's slopes."}, "notes": ["The remaining notes are on the crystal's structure and ground state.", "In our tests on five chlorides and bromides, the gap in r²SCAN with a U was up to 1.5 eV too narrow. We have tested no fluoride, whose gap may be several eV too narrow.", "r²SCAN+U can choose the wrong magnetic order, or give one to a crystal that really has none."], "caution": "Some of these results are doubtful; see the notes after them.", "structure": {"cell": {"a": 5.263, "b": 5.101, "c": 5.265, "alpha": 102.16, "beta": 95.75, "gamma": 85.65}, "sites": [["In", "2i", 0.3381, 0.3259, 0.5509], ["Cr", "1a", 0, 0, 0], ["F", "2i", 0.0373, 0.7324, 0.6607], ["F", "2i", 0.1711, 0.2736, 0.8737], ["F", "2i", 0.3687, 0.9448, 0.2792]], "relaxed_in": "r²SCAN+U (U = 1 eV on Cr)", "starting_structure": "a calculated one from the Alexandria database"}, "values": {"gap_slope_with_pressure_meV_per_GPa": 16.4, "gap_slope_with_log_volume_eV": -0.51, "least_direct_gap_slope_with_log_volume_eV": -0.53, "log_moment_slope_with_log_volume": 0.02, "hydrostatic_bulk_modulus_GPa": 31.3}, "ground_state": {"method": "r²SCAN+U", "program": "dft", "energy_above_hull_meV_per_atom": 48, "band_gap_eV": 1.19, "magnetic_order": "antiferromagnetic"}, "notes_on_the_results": {"notes": ["With 2% less and more volume (steps of 0.02 in ln V), and the shape and atoms relaxed, in the same magnetic order, the pressure changes by +0.63 and −0.62 GPa, which is a bulk modulus of 31.3 GPa. Each 1% of volume changes a by 0.21%, b by 0.39% and c by 0.41%, and the angles too.", "The r²SCAN+U gap changes by +11 meV when squeezed and by −9 meV when stretched, so dE/d ln V is −0.51 eV and dE/dP is 16.4 meV per GPa.", "The least direct gap changes by +11 meV when squeezed and by −10 meV when stretched, so its dE/d ln V is −0.53 eV and its dE/dP is 16.8 meV per GPa.", "The integral of the spin density's size, which is 0.45 μB per atom, changes by −0.04% when squeezed and by +0.04% when stretched, so d ln m/d ln V is 0.02.", "A slope of under 1 eV in the volume is within the method's error, so even its sign is unsure."]}, "run_times": {"this_property": ["r²SCAN+U relaxation in a fixed cell, 11 runs (18 atoms, 140 k-points, spin-polarised): from 49 s (4 steps) to 1.9 min (5 steps) on 16 vCPUs (Intel Xeon), summing to 15 min.", "r²SCAN+U single point with band energies, 3 runs (18 atoms, 140 k-points, bands at 84 k-points, spin-polarised): 24 to 44 s each on 16 vCPUs, summing to 1.9 min.", "Together these used 4.4 vCPU-hours."]}}